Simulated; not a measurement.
{"formula": "ZnInRhO4", "space_group": "Imma", "property": "dielectric response", "method": {"name": "r²SCAN perturbation theory, at 0 K", "program": "dft", "known_error": "In our tests against measurements, in r²SCAN, electronic permittivities over 5, in transition metals' compounds, were typically 16% too high (12 crystals), and static ones under 20 in those compounds were 13% off (10, mostly measured at room temperature)."}, "notes": ["In our tests on crystals that have gaps under 1.5 eV and no Pb or Bi, the electronic permittivity was up to 40% off.", "The indices and the reflectance, at normal incidence, hold well below the gap and above the vibrations, and the polarisability is by Clausius and Mossotti's relation. A single permittivity is a mean over directions, and the single index and the reflectance follow from the mean electronic permittivity. The principal indices are listed lowest first, and the birefringence is their spread.", "Tensors have x along a and y in the plane of a and b, and a Born tensor is that of the atom at its site's listed position, with a row for each direction of the field. An element's sites are numbered in the structure's order.", "The listed frequencies are harmonic, at Γ and transverse, with each degenerate set given once. Stability away from Γ wasn't calculated.", "The remaining notes are on the crystal's structure and ground state.", "The gap of an oxide of Zn, Cd, In or tetravalent Sn in r²SCAN is often half the real one."], "caution": "Some of these results are doubtful; see the notes after them.", "values": {"static_permittivity": 10.9, "electronic_permittivity": 5.33, "ionic_permittivity": 5.55, "refractive_index": 2.31, "principal_refractive_indices": [2.259, 2.273, 2.39], "birefringence": 0.131, "reflectance_below_the_gap": 0.156, "electronic_polarisability_Å3_per_formula_unit": 11.7, "static_permittivity_tensor": [[10.3, 0, 0], [0, 12.1, 0], [0, 0, 10.2]], "electronic_permittivity_tensor": [[5.71, 0, 0], [0, 5.17, 0], [0, 0, 5.1]], "born_charges_e": [{"site": "Zn", "mean": 2.41, "tensor": [[2.12, 0, 0], [0, 2.72, 0], [0, 0, 2.41]]}, {"site": "In", "mean": 3.17, "tensor": [[2.98, 0, 0], [0, 3.37, 1.0], [0, 1.13, 3.17]]}, {"site": "Rh", "mean": 2.28, "tensor": [[3.02, 0, 0.22], [0, 1.81, 0], [0.25, 0, 2.0]]}, {"site": "O1", "mean": -1.97, "tensor": [[-2.21, 0, 0], [0, -2.31, 0.08], [0, 0.12, -1.41]]}, {"site": "O2", "mean": -1.96, "tensor": [[-1.85, 0, 0.11], [0, -1.64, 0], [0.1, 0, -2.38]]}], "infrared_active_frequencies_cm-1": [106, 130, 147, 155, 162, 194, 220, 265, 273, 321, 439, 443, 448, 464, 471, 483, 525, 532, 552, 621], "permittivity_that_each_adds": [0.28, 0.19, 0.29, 0.19, 0.29, 0.31, 0.88, 0.0, 0.38, 0.06, 0.05, 0.09, 0.85, 0.01, 0.46, 0.62, 0.07, 0.24, 0.25, 0.03], "other_optical_frequencies_cm-1": [112, 149, 167, 186, 229, 349, 370, 393, 424, 432, 454, 460, 484, 490, 502, 533, 535, 542, 622], "highest_polar_longitudinal_frequency_cm-1": 640}, "structure": {"cell": {"a": 6.138, "b": 6.215, "c": 8.686}, "sites": [["Zn", "4e", 0, 0.25, 0.6192], ["In", "4a", 0, 0, 0], ["Rh", "4c", 0.25, 0.25, 0.25], ["O", "8h", 0, 0.0243, 0.2501], ["O", "8i", 0.2402, 0.25, 0.0122]], "relaxed_in": "r²SCAN", "starting_structure": "a calculated one from the Alexandria database"}, "ground_state": {"method": "r²SCAN", "program": "dft", "energy_above_hull_meV_per_atom": 30, "magnetic_order": "none"}, "notes_on_the_results": {"notes": ["The k-mesh may be coarse for the vibrations. It wasn't refined further, since a small error in their forces would change the static permittivity by under 4%.", "The least direct gap is only 1.11 eV in r²SCAN, whose gaps are usually too narrow, so the electronic permittivity and the figures that grow with it may be too large. In our tests r²SCAN's ε∞ was 7% above measurement in GaAs, but 29% in Cu₂O, whose band edge has d states.", "Of the 5.55 that the ions add to the mean permittivity, 0.88 comes from the vibration at 220 cm⁻¹ (kinetic energy 37% In, 29% Rh, 22% Zn and 12% O), 0.85 from that at 448 cm⁻¹ (76% O and 20% Rh) and 0.62 from that at 483 cm⁻¹ (76% O and 24% Rh). The lowest vibration that adds 0.1 or more is at 106 cm⁻¹ (75% In and 15% Rh), and adds 0.28. The polar vibrations' mean frequency, weighted by what each adds and taken over inverse squares, is 222 cm⁻¹.", "The lowest optical vibration's kinetic energy is 75% In and 15% Rh, and the highest one's 99% O.", "The structure's symmetry forbids piezoelectricity."]}, "run_times": {"this_property": ["r²SCAN DFPT Γ-point phonons, permittivity and Born charges with their ground state (14 atoms, 5×5×5 k-mesh, further k-points of its own for the field's response): 81 s on 16 vCPUs (Intel Xeon)."]}}